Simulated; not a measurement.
{"formula": "La3Ag2Au", "space_group": "P4/mmm", "property": "electric field gradients and quadrupole couplings", "method": {"name": "r²SCAN", "program": "dft", "known_error": "These runs use's own PAW data, which differ from the ground state's."}, "notes": ["The gradients are for atoms at rest. Vzz is the tensor's principal value of largest size. A coupling is the size of eQVzz/h, for the isotope's tabulated quadrupole moment Q (Stone, IAEA, INDC(NDS)-0833, 2021). A site's number counts its element's sites in the structure's order.", "Spin–orbit coupling is left out, which can move the gradients at and beside Au. In our tests it moved some heavy elements' by next to nothing, and Bi's in Bi₂Se₃ by over half."], "caution": "Some of these results are doubtful; see the notes after them.", "structure": {"cell": {"a": 3.81, "c": 11.349}, "sites": [["La", "1a", 0, 0, 0], ["La", "2g", 0, 0, 0.3392], ["Ag", "2h", 0.5, 0.5, 0.166], ["Au", "1d", 0.5, 0.5, 0.5]], "relaxed_in": "r²SCAN", "starting_structure": "a calculated one from the Alexandria database"}, "values": {"sites": {"La1": {"Vzz_1e21_V_per_m2": -1.1, "asymmetry": 0.0, "isotope": "139La", "quadrupole_coupling_size_MHz": 5.46, "highest_NQR_line_MHz": 1.17}, "La2": {"Vzz_1e21_V_per_m2": 1.49, "asymmetry": 0.0, "isotope": "139La", "quadrupole_coupling_size_MHz": 7.43, "highest_NQR_line_MHz": 1.59}, "Ag": {"Vzz_1e21_V_per_m2": 0.49, "asymmetry": 0.0}, "Au": {"Vzz_1e21_V_per_m2": -3.27, "asymmetry": 0.0, "Vzz_axis": "along c", "isotope": "197Au", "quadrupole_coupling_size_MHz": 43.2, "highest_NQR_line_MHz": 21.6}}}, "ground_state": {"method": "r²SCAN", "program": "dft", "energy_above_hull_meV_per_atom": 26, "magnetic_order": "none"}, "notes_on_the_results": {"notes": ["At Au, a coarser mesh of k-points changes the gradient by 5%.", "By Löwdin's projections in the DFT code, Au's d orbitals hold 9.58 electrons, and dxy + dx²−y² − (dxz + dyz)/2 − dz² is 0.00, with z along the axis of Vzz. These counts move charge from anions to cations, so they compare only between sites with like neighbours, and to about 0.03 electron. A positive imbalance makes Vzz more positive, but uneven p orbitals, which aren't counted, often outweigh it.", "The gradient at Au is less sure than the known error says. Those of linear gold(I) were 11 to 38% too small, and those of square-planar gold(III) up to 1.9 mm/s off, most of all where the measured one is near zero.", "At La1, La2 and Ag, a coarser mesh of k-points may change the gradient by up to a quarter, or by 0.04 × 10²¹ V/m² where it is small."]}, "run_times": {"this_property": ["r²SCAN single point with electric field gradients (6 atoms, 2,250 k-points): 2.0 min on 4 vCPUs (Intel Xeon).", "r²SCAN single point with electric field gradients on a coarser k-mesh as a check (6 atoms, 1,152 k-points): 21 s on 4 vCPUs (Intel Xeon).", "r²SCAN single point (6 atoms, 486 k-points): 20 s on 4 vCPUs (Intel Xeon).", "Together these used 11 vCPU-minutes."]}}